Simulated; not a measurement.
{"material": "amorphous SiO₂/largely crystalline HfO₂ with an oxide layer of 75% Ce and 25% Dy", "family": "dipole layers between amorphous silica and largely crystalline hafnia", "design": {"dopant": "Ce", "codopant": "Dy", "share": 25}, "added_cations_1e14_per_cm2": {"Ce": 5.44, "Dy": 1.81}, "method": "Learned potentials made this structure. NEP89 quenched the two films, and PET-MAD relaxed them, and then, with every mass set to 25 u, melted the middle of the stack at 5000 K, held it at 3200 K for 4.5 ps, cooled it to 1400 K in 9 ps and then to 100 K, and relaxed it. r²SCAN in our DFT code at 500 eV (PAW, Γ point, dipole correction) then relaxed it for up to 12 steps, towards 0.12 eV/Å. Atoms tagged 0 stayed where the potentials put them, and those tagged 2 moved as one body. The undoped stacks' and crystalline oxides' values were calculated beforehand in our DFT code, with the same PAW files. A threshold shift is the vacuum step of a blank, which is the same stack with a layer of HfO₂, less this stack's. The learned potential is poor for open 4f shells, so it melted Y in place of Dy, and only the DFT relaxation tells the two apart. There Dy is trivalent, with its 4f electrons held in the core, so their levels are left out of the gap.", "check_against_measurements": "This method missed its check: for six elements, differences between mean shifts were 0.32 V off, where 0.25 was allowed and predicting no change gives 0.44. That supports a large change's direction, and not its size. The other quantities are unchecked. No measured shift was compared for Ce. Measured with Dy alone, in other stacks: about −0.25 V from a 1 nm cap, of which an unknown share reached the interface (Van Elshocht et al., Journal of Vacuum Science and Technology B 27, 209, 2009).", "limits": "There is no silicon channel, gate metal or fixed charge, and the layer was put at the interface by hand. The potentials have no explicit long-range electrostatics. PET-MAD's energies favour large dipoles more than r²SCAN's do, so it probably exaggerates differences between layers. The slab's free faces can set its gap. The melt's height is fixed by an assumed volume for each oxide, which the added thickness mostly repeats.", "note": "This is one small glass. Its step scatters from glass to glass by 0.6 to 1.2 V, depending on the layer, so only the mean of many is a prediction. A state's shares are as our DFT code divides it among the atoms, and another division would give other shares.", "caution": "Some of these results are doubtful; see the notes after them.", "zero_of_the_shifts": "The blank only adds HfO₂ to HfO₂, which should shift nothing, yet its vacuum step lies 0.26 ± 0.05 V from that of the stack with no layer, for an unknown cause. So the zero of these shifts is unsure by about that much, and those from the blank were mostly more negative than the measured ones.", "threshold_shift_of_all_cells_V": {"mean": -0.391, "standard_error": 0.057, "cells": 126, "mean_from_the_stack_with_no_layer": -0.13}, "r2SCAN": {"vacuum_step_hafnia_less_silica_eV": -1.958, "slab_gap_eV": 1.188, "highest_filled_state_shares": {"Si": 0.03, "O": 0.91, "Hf": 0.0, "Ce": 0.06, "Dy": 0.0}, "lowest_empty_state_shares": {"Si": 0.0, "O": 0.04, "Hf": 0.0, "Ce": 0.96, "Dy": 0.0}, "threshold_shift_V": 0.117, "largest_force_left_eV_per_angstrom": 0.088, "dopants": {"Ce": {"effective_coordination_number": 5.41, "oxygen_bond_angstrom": 2.257, "share_of_its_oxygens_on_Si": 0.48, "share_of_its_oxygens_on_Hf": 0.52}, "Dy": {"effective_coordination_number": 5.75, "oxygen_bond_angstrom": 2.305, "share_of_its_oxygens_on_Si": 0.82, "share_of_its_oxygens_on_Hf": 0.27}}, "Si_O_Si_bridges": 36, "oxygens_on_one_Si": 24, "O_O_bonds": 0}, "structure_from_the_learned_potentials": {"cell_angstrom": [10.5, 10.5, 29.0], "elements": "Si O O O O Si Si O O O Si O Si O O Si Si O Si Si O O O O O O O Si O O Si O O O O O O O Si O Si Si O O Si O Si O O O O Si O O O O Si O O O Si O O Si O O Si O O Si Si Si O O O O Hf O O Hf Hf O O O O O Hf O O O O O Hf O O O Hf O O O O O O Hf O O Hf Hf Hf O O O O O Hf O O Hf Hf Hf O O Hf O O Hf O O O O Hf Hf O O Hf O Hf O Hf Hf O Hf Hf O O Ce O O O Dy O Ce O Ce O Ce Ce O O Dy O O O O O O Ce", "tags": "11111010010010001101010101001101001111001001101010010010000111100101101111211121121112111212112221221111212212122111111222222121212211222212222211111111111111111111111", "positions_angstrom": [[9.199, 8.883, 14.733], [6.286, 8.053, 15.809], [0.779, 2.249, 13.954], [2.374, 7.983, 10.084], [6.478, 6.037, 13.521], [1.683, 9.349, 5.749], [0.025, 4.733, 10.609], [3.358, 4.165, 8.345], [4.925, 0.256, 5.507], [4.064, 0.826, 11.998], [9.61, 0.079, 5.934], [5.833, 0.377, 7.974], [3.654, 2.237, 11.282], [0.012, 7.313, 8.626], [5.95, 8.423, 5.177], [5.747, 9.278, 8.244], [8.942, 2.242, 9.742], [2.141, 2.521, 11.889], [7.364, 8.308, 6.022], [7.736, 1.02, 12.073], [2.105, 6.207, 7.593], [4.253, 1.355, 14.693], [8.967, 1.576, 5.756], [10.005, 1.204, 10.329], [4.511, 8.769, 7.298], [5.116, 8.747, 9.676], [7.072, 8.589, 7.605], [4.584, 9.181, 5.704], [2.22, 3.761, 16.508], [5.359, 9.682, 13.844], [1.116, 0.447, 8.054], [9.05, 1.366, 12.946], [8.209, 4.13, 6.446], [3.106, 8.949, 5.026], [1.681, 8.557, 18.492], [2.09, 4.592, 13.828], [9.675, 3.714, 9.697], [7.124, 4.927, 10.608], [8.014, 2.541, 6.678], [8.266, 6.064, 8.346], [0.871, 8.429, 9.686], [0.682, 6.831, 7.221], [0.907, 7.991, 6.143], [8.318, 10.166, 15.188], [3.998, 7.689, 10.334], [1.533, 2.036, 8.039], [6.0, 3.096, 15.891], [8.243, 2.182, 8.25], [0.185, 4.152, 12.103], [2.145, 10.183, 7.061], [6.48, 2.259, 6.27], [4.923, 0.676, 13.372], [10.131, 0.107, 7.491], [10.202, 5.732, 6.565], [9.53, 6.016, 10.773], [7.892, 6.78, 5.852], [8.597, 5.654, 6.796], [3.987, 2.076, 7.079], [8.492, 9.428, 5.614], [1.465, 5.121, 9.959], [1.334, 3.46, 12.997], [3.974, 6.248, 9.552], [3.969, 6.072, 15.439], [5.31, 1.259, 6.711], [0.48, 10.253, 5.055], [3.498, 1.926, 9.705], [3.064, 2.584, 8.277], [1.212, 10.008, 9.363], [7.598, 7.515, 10.509], [2.675, 5.5, 8.912], [8.049, 6.068, 9.956], [2.081, 9.208, 15.215], [8.44, 4.07, 14.181], [7.289, 5.248, 20.366], [1.964, 9.355, 22.16], [0.968, 10.003, 16.161], [5.478, 1.081, 19.797], [6.884, 2.372, 19.224], [8.962, 9.355, 22.159], [2.073, 1.548, 19.85], [2.029, 5.666, 15.514], [3.714, 9.028, 23.973], [10.478, 8.651, 11.016], [3.976, 7.864, 19.305], [3.992, 2.544, 19.779], [1.96, 1.382, 21.959], [0.226, 4.053, 17.719], [5.63, 3.654, 14.44], [3.53, 5.53, 20.263], [5.463, 4.103, 22.159], [10.11, 9.384, 13.491], [8.964, 4.107, 22.162], [5.516, 6.717, 19.847], [2.175, 10.243, 13.978], [3.713, 1.336, 23.913], [0.212, 6.588, 23.923], [3.715, 10.468, 22.442], [8.95, 5.51, 18.129], [7.213, 6.587, 23.918], [1.964, 4.106, 22.157], [0.252, 0.606, 20.225], [7.136, 4.148, 16.569], [10.462, 5.218, 15.928], [7.419, 4.179, 18.606], [0.216, 3.777, 23.972], [7.144, 7.696, 19.51], [5.463, 7.882, 23.549], [0.212, 10.47, 22.443], [10.312, 9.206, 17.699], [7.212, 3.777, 23.974], [1.845, 5.777, 17.957], [0.212, 9.03, 23.972], [8.961, 1.383, 21.962], [0.268, 5.72, 20.298], [8.744, 8.282, 11.899], [7.666, 2.109, 10.836], [1.801, 7.638, 14.97], [8.847, 1.247, 19.681], [8.884, 6.695, 19.841], [8.962, 7.883, 23.549], [8.964, 6.634, 21.965], [3.714, 6.586, 23.921], [5.462, 2.631, 23.548], [5.461, 1.382, 21.962], [0.213, 1.336, 23.915], [1.906, 6.809, 19.678], [7.211, 9.028, 23.973], [2.443, 0.826, 17.994], [5.461, 6.63, 21.965], [9.959, 8.198, 19.364], [8.963, 2.631, 23.548], [1.962, 7.884, 23.552], [5.581, 5.252, 18.476], [9.256, 3.099, 18.909], [0.213, 5.222, 22.45], [5.464, 9.353, 22.156], [3.714, 5.22, 22.447], [7.214, 1.335, 23.919], [3.439, 9.527, 18.243], [7.214, 5.218, 22.447], [1.962, 6.634, 21.968], [1.963, 2.631, 23.544], [7.214, 10.469, 22.445], [3.713, 3.777, 23.972], [6.904, 1.73, 15.855], [4.891, 7.345, 14.034], [3.616, 0.039, 20.261], [1.536, 3.293, 19.102], [4.278, 7.538, 11.916], [0.529, 0.462, 12.253], [7.224, 0.159, 20.388], [3.643, 4.154, 18.35], [3.473, 9.333, 16.182], [6.48, 4.1, 12.514], [9.044, 0.15, 18.064], [8.402, 5.746, 15.322], [6.183, 10.033, 16.018], [4.616, 3.455, 11.638], [7.772, 9.954, 11.725], [9.023, 1.97, 15.056], [8.508, 7.626, 13.866], [4.788, 2.926, 16.95], [6.387, 1.416, 12.941], [5.32, 10.398, 18.147], [9.559, 8.105, 16.147], [0.037, 2.401, 16.594], [2.239, 1.661, 15.778]]}, "structure_after_r2SCAN": {"cell_angstrom": [10.5, 10.5, 29.0], "elements": "Si O O O O Si Si O O O Si O Si O O Si Si O Si Si O O O O O O O Si O O Si O O O O O O O Si O Si Si O O Si O Si O O O O Si O O O O Si O O O Si O O Si O O Si O O Si Si Si O O O O Hf O O Hf Hf O O O O O Hf O O O O O Hf O O O Hf O O O O O O Hf O O Hf Hf Hf O O O O O Hf O O Hf Hf Hf O O Hf O O Hf O O O O Hf Hf O O Hf O Hf O Hf Hf O Hf Hf O O Ce O O O Dy O Ce O Ce O Ce Ce O O Dy O O O O O O Ce", "tags": "11111010010010001101010101001101001111001001101010010010000111100101101111211121121112111212112221221111212212122111111222222121212211222212222211111111111111111111111", "positions_angstrom": [[9.144, 8.924, 14.532], [6.228, 8.027, 15.686], [0.767, 2.306, 13.822], [2.378, 7.988, 10.096], [6.45, 5.977, 13.593], [1.683, 9.349, 5.749], [-0.02, 4.805, 10.536], [3.358, 4.165, 8.345], [4.925, 0.256, 5.507], [4.104, 0.789, 11.879], [9.61, 0.079, 5.934], [5.833, 0.377, 7.974], [3.652, 2.189, 11.184], [0.012, 7.313, 8.626], [5.95, 8.423, 5.177], [5.747, 9.278, 8.244], [8.973, 2.328, 9.681], [2.133, 2.49, 11.762], [7.364, 8.308, 6.022], [7.775, 1.028, 11.933], [2.105, 6.207, 7.593], [4.292, 1.25, 14.557], [8.967, 1.576, 5.756], [10.059, 1.298, 10.212], [4.511, 8.769, 7.298], [5.105, 8.759, 9.676], [7.072, 8.589, 7.605], [4.584, 9.181, 5.704], [2.057, 3.849, 16.188], [5.404, 9.62, 13.69], [1.116, 0.447, 8.054], [9.102, 1.324, 12.793], [8.209, 4.13, 6.446], [3.106, 8.949, 5.026], [1.501, 8.726, 18.216], [2.098, 4.645, 13.56], [9.659, 3.815, 9.574], [7.057, 4.907, 10.504], [8.014, 2.541, 6.678], [8.266, 6.064, 8.346], [0.897, 8.432, 9.646], [0.682, 6.831, 7.221], [0.907, 7.991, 6.143], [8.263, 10.229, 14.918], [4.004, 7.691, 10.316], [1.533, 2.036, 8.039], [5.804, 3.069, 15.615], [8.243, 2.182, 8.25], [0.105, 4.121, 11.986], [2.145, 10.183, 7.061], [6.48, 2.259, 6.27], [4.972, 0.613, 13.226], [10.131, 0.107, 7.491], [10.202, 5.732, 6.565], [9.451, 6.064, 10.772], [7.892, 6.78, 5.852], [8.597, 5.654, 6.796], [3.987, 2.076, 7.079], [8.492, 9.428, 5.614], [1.448, 5.182, 9.961], [1.315, 3.47, 12.814], [3.976, 6.254, 9.537], [3.778, 6.097, 15.439], [5.31, 1.259, 6.711], [0.48, 10.253, 5.055], [3.51, 1.83, 9.632], [3.064, 2.584, 8.277], [1.243, 10.025, 9.375], [7.471, 7.5, 10.45], [2.675, 5.5, 8.912], [7.973, 6.068, 9.919], [1.971, 9.271, 14.868], [8.25, 3.989, 13.961], [7.078, 5.422, 19.947], [1.743, 9.5, 21.722], [0.865, 10.09, 15.802], [5.259, 1.253, 19.387], [6.686, 2.517, 18.831], [8.742, 9.5, 21.72], [1.873, 1.692, 19.439], [1.839, 5.765, 15.213], [3.494, 9.174, 23.534], [10.462, 8.678, 10.929], [3.795, 7.968, 18.888], [3.768, 2.69, 19.4], [1.739, 1.527, 21.52], [0.038, 4.187, 17.407], [5.348, 3.602, 14.184], [3.327, 5.666, 19.844], [5.242, 4.248, 21.72], [10.1, 9.354, 13.318], [8.743, 4.252, 21.724], [5.341, 6.851, 19.424], [2.147, 10.298, 13.642], [3.492, 1.481, 23.474], [-0.009, 6.733, 23.485], [3.494, 10.613, 22.004], [8.709, 5.662, 17.684], [6.993, 6.732, 23.48], [1.744, 4.252, 21.719], [0.034, 0.715, 19.733], [6.882, 4.206, 16.238], [10.296, 5.274, 15.557], [7.218, 4.32, 18.232], [-0.005, 3.922, 23.533], [6.939, 7.861, 19.068], [5.242, 8.028, 23.11], [-0.008, 10.615, 22.005], [10.188, 9.462, 17.425], [6.991, 3.922, 23.535], [1.618, 5.926, 17.548], [-0.008, 9.176, 23.533], [8.74, 1.528, 21.523], [0.042, 5.842, 19.843], [8.703, 8.299, 11.728], [7.712, 2.204, 10.788], [1.7, 7.703, 14.577], [8.607, 1.403, 19.27], [8.674, 6.865, 19.398], [8.742, 8.028, 23.111], [8.744, 6.779, 21.526], [3.494, 6.732, 23.482], [5.242, 2.776, 23.11], [5.24, 1.527, 21.524], [-0.008, 1.482, 23.476], [1.704, 6.933, 19.283], [6.991, 9.173, 23.534], [2.258, 0.936, 17.601], [5.24, 6.775, 21.526], [9.742, 8.388, 19.009], [8.743, 2.777, 23.109], [1.742, 8.029, 23.114], [5.396, 5.395, 18.062], [9.047, 3.276, 18.578], [-0.007, 5.367, 22.011], [5.244, 9.498, 21.718], [3.493, 5.366, 22.009], [6.993, 1.481, 23.481], [3.278, 9.618, 17.878], [6.993, 5.364, 22.008], [1.741, 6.779, 21.529], [1.743, 2.777, 23.106], [6.994, 10.615, 22.007], [3.492, 3.923, 23.534], [6.811, 1.774, 15.644], [4.815, 7.342, 14.025], [3.41, 0.17, 19.845], [1.364, 3.451, 18.754], [4.281, 7.505, 11.897], [0.534, 0.41, 12.035], [7.0, 0.304, 19.96], [3.461, 4.312, 17.94], [3.337, 9.31, 15.857], [6.436, 4.043, 12.378], [8.752, 0.319, 17.632], [8.182, 5.788, 15.061], [6.236, 10.066, 15.856], [4.596, 3.424, 11.469], [7.787, 9.998, 11.467], [8.946, 2.006, 14.855], [8.372, 7.711, 13.69], [4.588, 2.893, 16.679], [6.43, 1.377, 12.828], [5.133, 10.521, 17.778], [9.49, 8.219, 15.971], [-0.084, 2.482, 16.385], [2.22, 1.751, 15.493]]}, "notes_on_the_results": {"known_limit": "Where our DFT code holds a lanthanide's 4f shell in the core, it uses pslibrary's PAW files with an added f projector. That projector was set by agreement with VASP, so a repeat in VASP isn't wholly independent. "}, "run_times": ["melt and quench of 2 cells with the learned potential PET-MAD, 64 runs (167 atoms): 2,269 to 6,037 s each on 4 vCPUs (AMD EPYC, Intel Xeon).", "r²SCAN relaxation in our DFT code, 127 runs (167 atoms): 453 to 4,989 s each on 16 vCPUs (AMD EPYC, Intel Xeon).", "HSE06 single point in our DFT code, 4 runs (167 atoms): 740 to 1,771 s each on 16 vCPUs (Intel Xeon).", "r²SCAN relaxation in our DFT code, with no result as it passed its time limit: 21,604 s on 16 vCPUs (Intel Xeon)."]}